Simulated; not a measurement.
{"formula": "SrHfN2", "space_group": "P4/nmm", "property": "orbital make-up of the electronic states", "method": {"name": "r²SCAN, with Löwdin's projections of the states", "program": "our DFT code", "known_error": "In our tests on 61 crystals, our DFT code and VASP agreed within 0.05 eV on a centre and 1 point on a share nine times in ten, but another choice of orbitals often changes a share by 10 to 60% of itself, and typically moves a centre by 0.1 eV, or by 0.3 for an early metal's d and 0.7 for a metal's p."}, "notes": ["Our DFT code projects the states on free atoms' orbitals, made orthogonal by Löwdin's method, and our own script averages over energy, so counts and shares are approximate.", "A shell's centre is the mean energy of the middle 80% of its filled states, over all its element's atoms, and its marks are the means around their 10% and 90% points. Its count includes its share of the bonds, so a formally empty shell has one too.", "What a shell has below the lowest energy that is counted, as in the 2s bands of N, O and F, is left out, so its count can be short.", "Energies are from the valence-band top, and states are counted down to −12 eV. A shell may have gaps between its marks, so its centre is a mean and needn't be a level. Weight in a distant band can pull a mark far out, and the centre too.", "The shares of the highest filled and the lowest empty state are means over any states that are degenerate with them. Those within 0.3 eV can differ, since a flatter band nearby can outweigh that state.", "The rest of the states lies in shells that aren't named, such as most elements' outer s, or in no orbital, as between the atoms. Most metals' empty p shells aren't projected on, so their neighbours' counts and shares take in part of that weight.", "The empty d shell of Sr is projected on for the shares, and not for the counts.", "The d shell of Sr is wide enough to take in part of the neighbours' states, so its weight in the filled states can be too high.", "These states are calculated without spin–orbit coupling, which would split Hf 5d.", "The remaining notes are on the crystal's structure and ground state.", "The gap in r²SCAN is typically 20 to 30% too narrow, by our tests."], "caution": "The crystal's structure or ground state is in some doubt; see the notes after the results.", "values": {"filled_shells": {"Hf 5d": {"electrons_per_atom": 2.2, "centre_eV": -2.88, "lower_mark_eV": -4.6, "upper_mark_eV": -1.1}, "N 2p": {"electrons_per_atom": 4.4, "centre_eV": -1.91, "lower_mark_eV": -4.0, "upper_mark_eV": -0.7}}, "shares_within_0.3_eV_of_the_valence_band_top_percent": {"N 2p": 89, "Sr 4d": 5, "Hf 5d": 2, "the rest": 4}, "shares_within_0.3_eV_of_the_conduction_band_bottom_percent": {"Hf 5d": 93, "N 2p": 4, "Sr 4d": 1, "the rest": 1}, "shares_of_the_highest_filled_state_percent": {"N 2p": 94, "Sr 4d": 2, "the rest": 3}, "shares_of_the_lowest_empty_state_percent": {"Hf 5d": 97, "Sr 4d": 2, "the rest": 1}}, "structure": {"origin_choice": 2, "cell": {"a": 4.027, "c": 8.218}, "sites": [["Sr", "2c", 0.25, 0.25, 0.3574], ["Hf", "2c", 0.25, 0.25, 0.9072], ["N", "2a", 0.75, 0.25, 0], ["N", "2c", 0.25, 0.25, 0.6651]], "relaxed_in": "r²SCAN", "starting_structure": "a calculated one from the Open Quantum Materials Database"}, "ground_state": {"method": "r²SCAN", "program": "our DFT code", "energy_above_hull_meV_per_atom": 0, "magnetic_order": "none"}, "notes_on_the_results": {"notes": ["The remaining notes are on the crystal's structure and ground state.", "Only estimates put some other structures of this formula higher, so one may still be lower. They rest partly on stored DFT results in our DFT code's r²SCAN+rVV10, shifted by a fit to the scale of our DFT code's r²SCAN, and partly on a structure that a learned potential relaxed, and DFT didn't."]}, "run_times": {"this_property": ["Our DFT code, r²SCAN single point with density of states, 2 runs (8 atoms, 108 k-points, 1,372-point k-mesh for the density of states): 9 s each on 16 vCPUs (AMD EPYC).", "Of these, the runs added for the analysis of the shells (methods run: r²SCAN) used 2.4 vCPU-minutes.", "Of these, the runs added for the analysis of the band edges (methods run: r²SCAN) used 2.4 vCPU-minutes.", "A calculation may also rest on runs that weren't added for it."]}}